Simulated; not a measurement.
{"formula": "Ba3Er2P4S16", "space_group": "Pbcn", "property": "relaxed structure and ground state", "method": {"name": "BEEF-vdW", "program": "VASP 6.6.1", "in_general": "The crystal is relaxed with density functional theory in VASP, a plane-wave PAW code, using BEEF-vdW, a nonlocal van der Waals functional that was trained on molecules, solids and surfaces, with spin. DFT starts from a learned potential's guess (PET-MAD or PET-OMat) where that lies near the starting structure, and from the starting structure too where the guess goes far. A few collinear magnetic orders are tried wherever a moment survives, and the relaxation keeps the starting symmetry unless such an order lowers it. All this is at 0 K, for perfectly ordered crystals, without zero-point energy, spin–orbit coupling or a Hubbard U. VASP gives the energies, forces and stresses, and our own optimiser moves the atoms and the cell, with the stress corrected for the finite cutoff.", "caveats": ["Holding 4f in the core can leave false steps in formation energy against La and Lu, which keep it in the valence. We haven't measured them in BEEF-vdW. A frozen 4f shell overstates the lanthanides' contraction. In our r²SCAN tests against measured cells, insulators' volumes were typically 2% too large with Pr or Nd and 1 to 2% too small with Dy to Tm, against 0.5% too large with Y, La or Lu.", "Our PAW files hold the 4f electrons of Er in the core, as those of a trivalent ion, so its 4f moments and levels are left out unless a method treats that shell by name."]}, "notes": ["Er is calculated as trivalent, with its 4f electrons held in the core, so their moment and levels are left out.", "Holding 4f in the core can leave false steps in formation energy against La and Lu, which keep it in the valence. We haven't measured them in BEEF-vdW. A frozen 4f shell overstates the lanthanides' contraction. In our r²SCAN tests against measured cells, insulators' volumes were typically 2% too large with Pr or Nd and 1 to 2% too small with Dy to Tm, against 0.5% too large with Y, La or Lu."], "values": {"volume_Å3_per_atom": 26.0, "density_g_per_cm3": 3.53, "formation_energy_eV_per_atom": -1.225, "band_gap_eV": 2.5, "least_direct_gap_eV": 2.51, "magnetic_order_without_4f_moments": "none"}, "structure": {"cell": {"a": 19.482, "b": 10.433, "c": 12.793}, "sites": [["Ba", "4c", 0, 0.115, 0.25], ["Ba", "8d", 0.2263, 0.2088, 0.605], ["Er", "8d", 0.0729, 0.3723, 0.8876], ["P", "8d", 0.1017, 0.4948, 0.1406], ["P", "8d", 0.1309, 0.0664, 0.9511], ["S", "8d", 0.0164, 0.3883, 0.0987], ["S", "8d", 0.0324, 0.1228, 0.9163], ["S", "8d", 0.068, 0.3221, 0.6711], ["S", "8d", 0.148, 0.0723, 0.1111], ["S", "8d", 0.1493, 0.1105, 0.3932], ["S", "8d", 0.1507, 0.4347, 0.2696], ["S", "8d", 0.1656, 0.4958, 0.5147], ["S", "8d", 0.1899, 0.2123, 0.8847]], "relaxed_in": "BEEF-vdW", "starting_structure": "a measured one from the Crystallography Open Database", "before_relaxation": {"space_group": "Pbcn", "cell": {"a": 19.078, "b": 10.241, "c": 12.568}, "sites": [["Ba", "4c", 0, 0.1194, 0.25], ["Ba", "8d", 0.2274, 0.2111, 0.6118], ["Er", "8d", 0.0734, 0.3715, 0.8872], ["P", "8d", 0.1023, 0.4947, 0.1401], ["P", "8d", 0.1311, 0.062, 0.9516], ["S", "8d", 0.0155, 0.3874, 0.0987], ["S", "8d", 0.0315, 0.1196, 0.9151], ["S", "8d", 0.0689, 0.3196, 0.6696], ["S", "8d", 0.1469, 0.0697, 0.1135], ["S", "8d", 0.15, 0.1176, 0.3943], ["S", "8d", 0.1518, 0.4326, 0.2702], ["S", "8d", 0.1676, 0.4948, 0.5137], ["S", "8d", 0.192, 0.2083, 0.8853]]}}, "measured": ["The calculation began from the structure of COD 4000671 (Klawitter et al., Chemistry of Materials, 2005, doi:10.1021/cm051860n)."], "notes_on_the_results": {"notes": ["Relaxed Ba₃Er₂P₄S₁₆: space group Pbcn, 100 atoms in the primitive cell, 26.00 Å³ per atom, 3.53 g/cm³", "Neighbours: Ba1 has 8 S at 3.33 to 3.46 Å [distorted BaS₈ cube]. Ba2 has 9 S at 3.26 to 3.65 Å. Er has 8 S at 2.74 to 3.05 Å. P1 and P2 have 4 S at 2.01 to 2.09 Å. S1 and S3 have 1 P at 2.06 to 2.07 Å, 2 Er at 2.82 to 3.05 Å and 1 Ba at 3.41 to 3.46 Å. S2 and S6 have 1 P at 2.01 to 2.06 Å, 1 Er at 2.74 to 2.94 Å and 1 Ba at 3.33 to 3.52 Å. S4 has 1 P at 2.07 Å and 3 Ba (1 at 3.31, 1 at 3.35 and 1 at 3.42 Å). S5 has 1 P at 2.02 Å and 2 Ba at 3.26 and 3.44 Å. S7 and S8 have 1 P at 2.04 to 2.09 Å, 1 Er at 2.79 to 2.83 Å and 2 Ba at 3.27 to 3.65 Å. The shortest Ba–P distance is 3.95 Å.", "Formation energy: −1.225 eV per atom, from bcc Ba (space group Im-3m), hcp Er (space group P6_3/mmc), black P (space group Cmce; measured enthalpies usually start from red P or else from white P, which lies higher) and orthorhombic S₈ (space group Fddd).", "Magnetism: no moments survive from a start with parallel spins. Er's 4f moment is left out, since its 4f electrons are held in the core.", "Band gap (BEEF-vdW): 2.50 eV, indirect, from Γ to a point near k = (0.06, 0.34, 0.22). At their nearest, the two edges' k-points lie 0.23 Å⁻¹ apart. The least direct gap is 2.51 eV, at a point near k = (0, 0, 0.17). Here k is in the reciprocal axes of the conventional cell."]}, "run_times": {"this_calculation": ["The learned potential PET-OMat, first guess at the structure, which DFT may not use (100 atoms): 16 s on 4 vCPUs (AMD EPYC).", "VASP, BEEF-vdW single point, 2 runs (100 atoms): 42 min (12 k-points) and 55 min (4 k-points, spin-polarised, light settings) on 32 vCPUs (AMD EPYC).", "The learned potential PET-OMat, finite-difference Hessian to precondition DFT's relaxation (100 atoms): 38 s on 4 vCPUs (AMD EPYC).", "VASP, BEEF-vdW relaxation (100 atoms, 4 k-points, 3 steps): 2.6 h on 32 vCPUs (AMD EPYC).", "VASP, BEEF-vdW single point with band energies (100 atoms, 4 k-points, bands at 73 k-points): 6.8 h on 32 vCPUs (AMD EPYC).", "Together these used 350 vCPU-hours."]}}